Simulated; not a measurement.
{"formula": "LiCeIBr4", "space_group": "C2/m", "property": "relaxed structure and formation energy", "method": {"name": "r²SCAN+rVV10", "program": "dft", "known_error": "On compounds with a large volume per atom in our tests, it missed measured formation enthalpies by 0.06 eV per atom and volumes by 1.7% on average. Its competing phases and elements may have used any of our builds. Put on one zero, their energies agreed within 0.13 meV per atom in nine of ten, but about one magnetic run in fifty ended in another state."}, "notes": ["The values with spin–orbit coupling rest on a further run, with no atom moved. All the others leave it out.", "The hull is built from a list of measured and predicted phases of these elements, in the same method. Most of those were relaxed by a learned potential and then loosely by DFT, which in a few left the potential's cell as it was.", "A label such as Br1 counts that element's sites, in the structure's order.", "The formation energy is relative to bcc Li, fcc Ce, solid I₂ and solid Br₂.", "Our list of phases has no other structure of this formula, so none was compared.", "r²SCAN leaves the 4f electron of trivalent Ce at the Fermi level, which can make an insulator a metal. A partly filled 4f shell has several states in r²SCAN, and a calculation can end in one that is up to 0.1 eV per atom above the lowest."], "caution": "Some of these results are doubtful; see the notes after them.", "values": {"formation_energy_eV_per_atom": -1.6, "energy_above_hull_meV_per_atom": 144, "cohesive_energy_eV_per_atom": 3.51, "band_gap_eV": 0.95, "gap_is_direct": true, "least_direct_gap_eV": 0.95, "density_g_per_cm3": 4.06, "volume_Å3_per_atom": 34.71, "magnetic_order": "none", "formation_energy_with_spin_orbit_eV_per_atom": -1.602, "band_gap_with_spin_orbit_eV": 0.87, "least_direct_gap_with_spin_orbit_eV": 0.87, "dimensions_of_bonding": 3, "is_polar": false, "nearest_neighbours_Å": {"Li–Br": 2.6, "Ce–Br": 2.7, "Ce–I": 3.09}, "neighbours": {"Li": "5 Br at 2.60 to 2.75 Å", "Ce": "4 Br (1 at 2.70, 2 at 2.74 and 1 at 2.83 Å) and 2 I at 3.09 and 3.11 Å [CeBr₄I₂ octahedron, angles 83 to 98°]", "I": "2 Ce at 3.09 and 3.11 Å (97° apart)", "Br1": "2 Li at 2.69 and 2.75 Å and 1 Ce at 2.83 Å", "Br2": "1 Ce at 2.70 Å and 1 Li at 2.70 Å", "Br3": "1 Li at 2.60 Å and 1 Ce at 2.74 Å"}, "lowest_mixture_of_other_formulas": [{"formula": "CeBr3", "space_group": "P6_3/m", "share_of_atoms": 0.571, "formation_energy_eV_per_atom": -2.185, "structure_is_from": "the Materials Project"}, {"formula": "LiBr", "space_group": "Fm-3m", "share_of_atoms": 0.286, "formation_energy_eV_per_atom": -1.736, "structure_is_from": "the Materials Project"}, {"formula": "I2", "share_of_atoms": 0.143}], "energy_above_that_mixture_meV_per_atom": 144}, "structure": {"cell": {"a": 9.584, "b": 9.221, "c": 11.353, "beta": 104.37}, "sites": [["Li", "4i", 0.0973, 0, 0.3616], ["Ce", "4i", 0.4392, 0, 0.7885], ["I", "4i", 0.2852, 0, 0.998], ["Br", "4i", 0.1777, 0, 0.6059], ["Br", "4i", 0.3777, 0, 0.3574], ["Br", "8j", 0.0524, 0.2035, 0.1976]], "relaxed_in": "r²SCAN+rVV10", "before_relaxation": {"source": "a calculated one from the Alexandria database", "space_group": "C2/m", "cell": {"a": 12.204, "b": 9.391, "c": 12.049, "beta": 119.95}, "sites": [["Li", "4i", 0.1889, 0, 0.3314], ["Ce", "4i", 0.4513, 0, 0.7851], ["I", "4i", 0.3091, 0, 0.9407], ["Br", "4i", 0.2219, 0, 0.5588], ["Br", "4i", 0.3908, 0, 0.3157], ["Br", "8j", 0.0435, 0.2056, 0.1992]]}}, "notes_on_the_results": {"notes": ["DFT reaches this structure both by itself and after a learned potential has taken the relaxation's first steps. No distortion of lower symmetry was looked for, except any that an order of spins or orbitals brings, so the crystal may be unstable against one.", "The crystal's relaxation moved far from the starting structure.", "Through its 5 Br, Li shares an edge with 1 Li, and corners with 5 Ce. Through its 2 I and 4 Br, Ce shares an edge with 1 Ce, and corners with 5 Li.", "No moments survive from a start with parallel spins.", "The band gap is direct, at Γ. The conduction bands are as low at the zone-boundary point k = (1, 0, 0), to within 0.01 eV. Here k is in the reciprocal axes of the conventional cell.", "At its size, the gap in r²SCAN+rVV10 is typically 20 to 40% too narrow, by our tests, and can be under half the real one.", "Its Ce comes out tetravalent, with no moment, which is doubtful in a compound without N, O, F or Cl: in our tests Ce was trivalent in all 30 such compounds that had a gap and a measured structure, though most of their formulas ask for that. So the real crystal, if it exists, may have moments on Ce, and then a narrower gap or none, whatever the method's usual error."]}, "run_times": {"relaxation_and_ground_state": ["The learned potential PET-MAD, first guess at the structure, which DFT may not use (14 atoms): 26 s on 4 vCPUs (AMD EPYC).", "r²SCAN+rVV10 single point, 3 runs (14 atoms): from 33 s (16 k-points, spin-polarised) to 36 s (30 k-points) on 4 vCPUs (Intel Xeon), summing to 1.8 min.", "r²SCAN+rVV10 single point, 3 runs (14 atoms, 96 k-points): 8 to 22 s each on 16 vCPUs, summing to 41 s.", "r²SCAN+rVV10 relaxation, 4 runs (14 atoms): from 10 s (24 k-points, 2 steps) to 41 s (45 k-points, 12 steps) on 16 vCPUs (Intel Xeon), summing to 86 s.", "r²SCAN+rVV10 single point with band energies, 2 runs (14 atoms, 48 k-points): 16 s (bands at 10 k-points) and 24 s (bands at 89 k-points) on 16 vCPUs (Intel Xeon).", "r²SCAN+rVV10+SOC single point with band energies (14 atoms, 30 k-points, bands at 11 k-points): 28 s on 16 vCPUs (Intel Xeon).", "Together these used 61 vCPU-minutes."]}}